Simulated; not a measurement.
{"formula": "Hf2W2C3", "space_group": "C2/m", "property": "optical response and colour of a metal", "method": {"name": "r²SCAN", "program": "dft", "known_error": "In our tests on 21 metals, its reflectance near 633 nm missed the measured one by 4 percentage points in the median, but by 19 to 28 in copper, TiN and AuAl₂, and in an earlier test by 38 in VN."}, "notes": ["The spectrum is that of independent particles, without local fields or spin–orbit coupling. The free electrons' damping isn't calculated, but taken as 0.1 eV. The transitions between bands are smeared by 0.1 eV, and their lifetimes, which would smooth peaks and dips, are left out.", "A reflectance is a flat surface's at normal incidence, and the colour is that of its mirror reflection in daylight. They and ε are means over polarisations. The film is free-standing and has that mean ε, and the sunlight is AM1.5G. The sphere is far smaller than the wavelength, and a value for a range is a mean over photon energy.", "The lowest plasmon is taken as the first energy at which ε₁ rises through zero with an ε₂ under 2, or under 5 if that zero is sharp. The strongest peak of energy loss can lie far higher. Over 8 eV ε₁ often grazes zero, so the plasmon can be many eV wide, and another zero could have counted. Its energy hasn't been tested against measurement."], "values": {"unscreened_plasma_energy_of_free_electrons_eV": 4.31, "least_unscreened_plasma_energy_over_polarisations_eV": 3.72, "polarisation_of_plasmon_and_onset": "in the direction in which the crystal conducts best", "lowest_plasmon_eV": 22.96, "interband_onset_eV": null, "reflectance_percent": {"450 nm": 47, "550 nm": 46, "633 nm": 47, "650 nm": 47}, "permittivity_at_633_nm": {"ε1": 5.2, "ε2": 14}, "interband_ε2": {"0.5 eV": 54, "0.75 eV": 31, "1 eV": 23, "1.25 eV": 20, "1.5 eV": 17, "2 eV": 13, "3 eV": 16, "5 eV": 10}, "colour_CIELAB": {"L*": 74, "a*": 0, "b*": -1, "C*": 1}, "sunlight_absorbed_by_an_opaque_piece_percent": 48, "daylight_through_a_10_nm_film_percent": 29, "width_of_hyperbolic_range_eV": 0.0, "absorption_of_a_small_sphere_in_water_um2_per_um3": {"400 to 700 nm": 12, "700 to 1350 nm": 6.2}, "mean_interband_ε2_from_800_to_2500_nm": 26}, "structure": {"cell": {"a": 10.859, "b": 3.165, "c": 5.449, "beta": 107.43}, "sites": [["Hf", "4i", 0.3843, 0, 0.1554], ["W", "4i", 0.1454, 0, 0.3457], ["C", "2a", 0, 0, 0], ["C", "4i", 0.2478, 0, 0.7523]], "relaxed_in": "r²SCAN", "starting_structure": "a calculated one from the Alexandria database"}, "ground_state": {"method": "r²SCAN", "program": "dft", "energy_above_hull_meV_per_atom": 87, "magnetic_order": "none"}, "notes_on_the_results": {"notes": ["The free electrons' plasma energy is 4.31 eV (4.9 at 53° from a, 4.3 along b and 3.7 at 35° from c). The plasmon is given for light polarised in the direction in which the crystal conducts best. That polarisation's ε₁ first rises through zero at 2.38 eV, but with an ε₂ of 13 that is too damped to count as a plasmon. The lowest zero that is sharp, or has little loss, is the plasmon at 22.96 eV.", "Up to 8 eV, the mean ε₂ of the transitions between bands has a local peak of 17 at 2.6 eV. For light polarised in the direction in which the crystal conducts best, the ε₂ of the transitions between bands is already over 1 at 0.3 eV, the lowest energy that is looked at, so no onset is given. A clear window, in which it stays under 1 just above the plasmon, is looked for only where the plasmon lies under 5 eV.", "At 633 nm, by axis, ε is −6.3 + 16i at 48° from a, 10 + 13i at 30° from c and 12 + 12i along b. Depending on the polarisation, the reflectance runs from 40 to 59%, a contrast of 18 points by the unrounded values.", "The absorption of a small sphere of it in water has no strong, clear peak between 0.5 and 5 eV, but rises to 44 μm² per μm³ by 5 eV. The sphere's plasmon needs ε₁ near −3.5 and a small ε₂.", "From 4.76 eV to 7.56 eV, ε₁ is negative for one polarisation and positive for another, and that is the widest of several such stretches. But to count as hyperbolic it has to be larger in size than ε₂ in both, and no such range is 0.05 eV wide. Within that stretch it comes nearest at 4.96 eV, where ε is −2.5 + 12i along b and 2.2 + 10i at 12° from c."]}, "run_times": {"this_property": ["r²SCAN single point with independent-particle optics (7 atoms, 756 k-points, 378-point k-mesh for the optics, 96 bands, k·p interpolation between the k-points): 79 s on 4 vCPUs (Intel Xeon)."]}}